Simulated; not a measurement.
{"formula": "TlCrSnBr6", "space_group": "P312", "property": "Mössbauer parameters", "of": {"nucleus": "119Sn"}, "method": {"name": "r²SCAN+rVV10", "program": "dft", "known_error": "In our tests its isomer shifts missed 27 measured ones by 0.12 mm/s on average, and its splittings were typically a quarter off, and too large for tin(II)."}, "notes": ["The parameters are for atoms at rest. Velocities are for the γ ray of 23.87 keV. They are calculated without the U, on the structure and in the magnetic order that r²SCAN+U+rVV10 gave. The splitting has the sign of eQVzz, for the excited level's tabulated quadrupole moment Q of −132 mb (Stone, IAEA, INDC(NDS)-0833, 2021).", "The hyperfine field rests on the calculated magnetic order, leaves out its orbital and dipolar parts, and isn't given as a value. At Sb in Pd₂MnSb it was 15% too large (Phys. Rev. C 13, OSTI 7362589).", "The isomer shift is against CaSnO₃ or SnO₂, from the density at the nucleus by a straight line that is fitted to the measured shifts of 27 sites. How well it ranks similar crystals hasn't been tested.", "Spin–orbit coupling is left out, which can move the gradients at and beside Tl and Sn. In our tests it moved some heavy elements' by next to nothing, and Bi's in Bi₂Se₃ by over half.", "The gradients are those of the magnetic state, whose order, uneven filling of the orbitals or slight distortion can give a site a gradient or an asymmetry that the structure's symmetry forbids.", "The remaining notes are on the crystal's structure and ground state.", "In our tests on five chlorides and bromides, the gap in r²SCAN with a U was up to 1.5 eV too narrow.", "r²SCAN+U+rVV10 can choose the wrong magnetic order, or give one to a crystal that really has none."], "structure": {"cell": {"a": 7.205, "c": 6.705}, "sites": [["Tl", "1a", 0, 0, 0], ["Cr", "1d", "1/3", "2/3", 0.5], ["Sn", "1f", "2/3", "1/3", 0.5], ["Br", "6l", 0.0453, 0.3888, 0.2767]], "relaxed_in": "r²SCAN+U+rVV10 (U = 1 eV on Cr)", "starting_structure": "a calculated one from the Alexandria database"}, "values": {"sites": {"Sn": {"isomer_shift_mm_per_s": 4.22, "quadrupole_splitting_mm_per_s": -0.23, "Vzz_1e21_V_per_m2": 2.83, "asymmetry": 0.03, "Vzz_axis": "along c", "contact_hyperfine_field_T": null}}}, "ground_state": {"method": "r²SCAN+U+rVV10", "program": "dft", "energy_above_hull_meV_per_atom": 74, "magnetic_order": "antiferromagnetic"}, "notes_on_the_results": {"notes": ["At Sn the calculation gives a contact hyperfine field of size 4.7 T.", "By Löwdin's projections, Sn's valence shell holds 1.96 s and 1.44 p electrons, of which the p orbital along the axis of Vzz holds 0.45 electrons, and the two across it 0.50 each on average. These counts move charge from anions to cations, so they compare only between sites with like neighbours, and to about 0.03 electron. In our tests an imbalance of under 0.2 electron followed the gradient poorly. In a few test crystals an s electron was worth about +3.6 mm/s of shift, and a p electron −0.4."]}, "run_times": {"this_property": ["r²SCAN+rVV10 single point, 2 runs (18 atoms, spin-polarised): 13 s (18 k-points) and 25 s (75 k-points) on 16 vCPUs (Intel Xeon).", "r²SCAN+rVV10 single point with electric field gradients (18 atoms, 75 k-points, spin-polarised): 1.7 min on 16 vCPUs (Intel Xeon).", "r²SCAN+rVV10 single point (18 atoms, 75 k-points, spin-polarised): 1.7 min on 16 vCPUs (Intel Xeon).", "Together these used 65 vCPU-minutes."]}}